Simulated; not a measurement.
{"formula": "MgZnTe2", "space_group": "P-4m2", "property": "point defect", "of": {"defect": "Zn vacancy"}, "method": {"name": "HSE06 supercell at one k-point, with the atoms held where r²SCAN+rVV10 left them after a search in PBEsol, and corrected for its size", "program": "VASP 6.6.1, with our DFT code for the band gap and the permittivities, and pydefect 0.10.1 for the correction", "known_error": "This sort of defect wasn't checked systematically, but donors' levels deeper than 0.1 eV were 0.3 eV from measured ones on average, and anion vacancies' 0.5 eV; it binds localised holes less deeply than our study in r²SCAN, by up to 2 eV in the widest gaps."}, "notes": ["Charges from +4 to −2 were calculated, in a supercell of 48 atoms whose images lie 11.7 Å apart. There, at one mean-value k-point, away from Γ, VASP relaxed 40 defect structures with PBEsol, and then, with r²SCAN+rVV10, the best at each charge that the defect held. A relaxation stops, often at its first step in the second functional, once it is predicted to gain under 4 meV more in the first or 8 meV in the second, and that gain is counted. One that runs out of steps may have up to 50 meV left. The size correction (after Kumagai and Oba) uses a static permittivity of 8.6 to 8.8 by axis.", "At a charge of 0 or above, the vacancy's holes can bond the anions around it in many ways. So further starting structures brought those anions together, or moved one towards the empty site. The most promising new structures, if any, were also relaxed in r²SCAN+rVV10, and count where it finds them clearly lower. A still lower one isn't ruled out.", "The remaining notes are on the crystal's structure and ground state.", "The gap in r²SCAN+rVV10 is typically 20 to 30% too narrow, by our tests.", "With spin–orbit coupling a gap in r²SCAN+rVV10 is usually too narrow, so it needn't be nearer the real one than the gap without."], "caution": "Some of these results are doubtful; see the notes after them.", "values": {"host_band_gap_eV": 2.54, "stable_charges": [2, 0, -1, -2], "further_charges_may_be_stable": true, "transition_levels": [{"charges": "+2/0", "above_valence_band_eV": 0.35, "below_conduction_band_eV": 2.2}, {"charges": "0/-1", "above_valence_band_eV": 0.83, "below_conduction_band_eV": 1.72}, {"charges": "-1/-2", "above_valence_band_eV": 0.86, "below_conduction_band_eV": 1.69}]}, "structure": {"cell": {"a": 4.409, "c": 6.319}, "sites": [["Mg", "1a", 0, 0, 0], ["Zn", "1c", 0.5, 0.5, 0.5], ["Te", "2g", 0, 0.5, 0.2651]], "relaxed_in": "r²SCAN+rVV10", "starting_structure": "a calculated one, made by putting other elements into a structure from the Materials Project or the Crystallography Open Database and relaxing it with the learned potential PET-OMat"}, "ground_state": {"method": "r²SCAN+rVV10", "program": "our DFT code", "energy_above_hull_meV_per_atom": 21, "magnetic_order": "none"}, "notes_on_the_results": {"notes": ["VASP then ran HSE06 on six of the defect's structures and on the perfect cell, with the atoms held. Those are the states that were stable in r²SCAN or might become so, and the hybrid hasn't tested any other charge. The valence-band top is the perfect cell's highest level, moved by r²SCAN's step from its k-point to the true top, and the gap of 2.5 eV is HSE06's by our DFT code. These values leave out spin–orbit coupling, which narrows the ground state's gap by 0.26 eV.", "As the Fermi level rises through the gap, the defect's charge goes from +2 to 0, then −1, then −2. (+2/0) lies 0.35 eV above the valence-band top and 2.20 eV below the conduction-band bottom. It takes more than one electron at once, and there the charge +1 lies at most 0.35 eV higher (which is what a free hole adds to the charge of 0), so the size of any negative U isn't known. (0/−1) lies 0.83 eV above the valence-band top and 1.72 eV below the conduction-band bottom. (−1/−2) lies 0.86 eV above the valence-band top and 1.69 eV below the conduction-band bottom.", "Counting from the valence-band top, the study from r²SCAN+rVV10's energies, in the same gap, has (+2/−1) unsettled at 0.28 eV; (−1/−2) at 1.15 eV. That study's energy at a charge of −1 isn't plain r²SCAN's, whose self-interaction tends to spread a carrier. The trapped hole's energy is taken from its orbital, as calculated in the same structure without that carrier.", "At a charge of −2, its 4 nearest Te (at first 2.66 Å away) move about 0.1 Å inwards. At a charge of −1, with one unpaired electron and 59% of the atoms' spin on one Te, its 4 nearest Te (at first 2.66 Å away) move by up to 0.2 Å outwards and 0.2 Å inwards. At a charge of 0, its 4 nearest Te (at first 2.66 Å away) move by up to 0.6 Å inwards, and two Te have formed a bond of 2.83 Å. At a charge of +2, one Te atom nearby moves 3.3 Å, into the empty site, and then has 3 Te at 2.87 to 2.96 Å.", "With self-interaction taken out, the study in r²SCAN traps a hole 1.15 eV from the valence-band top, at a charge of −1. Methods can differ by half an eV or more on such a carrier, even on one structure.", "At a charge of +2 it has in effect become Te on Zn's site beside a vacancy of Te. No barrier to that change was calculated, so a plain vacancy may persist, with other levels. Only the nearest neighbours are listed, so longer bonds may be left out.", "The charge −1 is stable by only 0.02 eV, which is within this method's error, so it may not be stable at all. HSE06 often makes so wide a gap too narrow, by a few tenths of an eV or, in the widest, by over 2 eV, so levels may lie further from one edge or both than is given, and one just inside the true gap may be missed.", "The remaining notes are on the crystal's structure and ground state.", "Another structure of this formula, one from Alexandria in space group I-42d, lies 6 meV per atom below the crystal."]}, "run_times": {"this_property": ["Our DFT code, r²SCAN single point, 2 runs (4 atoms): 5 s (72 k-points) and 7 s (294 k-points) on 4 vCPUs (AMD EPYC).", "Our DFT code, r²SCAN single point with band energies, 2 runs (4 atoms, 72 k-points): 5 s (bands at 10 k-points) and 9 s (bands at 63 k-points) on 4 vCPUs (AMD EPYC).", "Our DFT code, HSE06 single point with band energies (4 atoms, 72 k-points, bands at 2 k-points): 29 s on 16 vCPUs (AMD EPYC).", "Our DFT code, r²SCAN single point with band energies (4 atoms, 245 k-points, bands at 4 k-points): 4 s on 4 vCPUs (Intel Xeon 6975P-C).", "Our DFT code, r²SCAN DFPT Γ-point phonons, permittivity and Born charges with their ground state (4 atoms, 108 k-points, 256-point k-mesh for the density and further k-points of its own for the field's response): 42 s on 4 vCPUs (Intel Xeon 6975P-C).", "pydefect, finite-size charge corrections, 56 runs: 2 to 4 s each on 4 vCPUs (AMD EPYC), summing to 2.1 min.", "Its runs, timed or not, include those on the perfect crystal, and the semilocal search for the defect's structures."]}}